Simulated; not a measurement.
{"formula": "Ti2FePt", "space_group": "P4/mmm", "property": "magnetic ordering temperature, exchange couplings and magnons", "method": {"name": "r²SCAN linear response, with a classical Monte Carlo", "program": "The DFT code and UppASD 6.0.2"}, "notes": ["The spins are turned slightly, with all the electrons free to relax, and the energy is mapped on E = −Σ J e·e over pairs of unit vectors, so a positive J favours parallel spins.", "The Curie–Weiss temperature is much rougher than an ordering temperature, and can have the wrong sign where couplings compete.", "A coupling's neighbours are the number of such pairs that an atom of its first site has, on average.", "The values leave out spin–orbit coupling.", "The remaining notes are on the crystal's structure and ground state.", "r²SCAN puts the magnetic metals Cr, Fe and Co too low in energy beside many of their compounds, so one that has been made can seem unstable, most of all where that element is among its competing phases.", "r²SCAN can give a metal moments that are too large, or that the real one lacks, and can choose the wrong order."], "caution": "Some of these results are doubtful; see the notes after them.", "values": {"neel_temperature_K": 793, "mean_field_temperature_K": 1010, "curie_weiss_temperature_K": 798, "model_keeps_the_order": true, "magnon_bandwidth_meV": 379, "fastest_magnon_speed_km_per_s": 39, "mean_spins_by_hirshfeld_partitioning_μB": {"Fe": 1.85}, "chief_couplings": [{"pair": "Fe–Fe", "distance_Å": 3.03, "neighbours": 4, "spins": "parallel", "J_meV": 38.3}, {"pair": "Fe–Fe", "distance_Å": 4.29, "neighbours": 4, "spins": "parallel", "J_meV": 9.9}, {"pair": "Fe–Fe", "distance_Å": 6.07, "neighbours": 4, "spins": "parallel", "J_meV": 8.3}, {"pair": "Fe–Fe", "distance_Å": 6.79, "neighbours": 8, "spins": "parallel", "J_meV": 0.6}, {"pair": "Fe–Fe", "distance_Å": 7.04, "neighbours": 8, "spins": "opposed", "J_meV": -1.5}, {"pair": "Fe–Fe", "distance_Å": 7.67, "neighbours": 8, "spins": "opposed", "J_meV": -0.9}]}, "structure": {"cell": {"a": 3.034, "c": 6.354}, "sites": [["Ti", "2g", 0, 0, 0.2303], ["Fe", "1c", 0.5, 0.5, 0], ["Pt", "1d", 0.5, 0.5, 0.5]], "relaxed_in": "r²SCAN", "starting_structure": "a calculated one from the Alexandria database"}, "ground_state": {"method": "r²SCAN", "program": "dft", "energy_above_hull_meV_per_atom": 40, "magnetic_order": "antiferromagnetic"}, "notes_on_the_results": {"notes": ["With all its spins parallel, the crystal lies 6.3 meV per spin above this order in r²SCAN, which is far less than in the model. So its spins don't follow the model, and none of these values can be relied on.", "In this calculation it is a metal. The moment on Ti (0.61 μB) counts as induced, and not as a spin. Induced moments are by Hirshfeld's partitioning. The spins of Fe are given the atoms' own moments, by Hirshfeld's partitioning, since the DFT code's figure for the moment that turns with each is much smaller, or of the other sign. The magnons depend on that choice, and are rough.", "All of one atom's couplings add up to: Fe +262 meV. In such a sum each counts as positive where it favours this order. The model fades them out between 12 and 24 Å, and each sum is of the faded ones, though the chief couplings are given whole. In the model, parallel spins lie 28 meV per spin above this order, with the structure held.", "In the model this order is stable against every small turn, so no spiral, canting or other order lies lower.", "The magnons are from linear spin-wave theory without anisotropy. The higher magnons would be broadened by the electrons' spin flips.", "The response is on a k-mesh of 784 points, with a smearing of 0.1 eV.", "A metal's distant couplings converge slowly. In our test on 142 metals of up to 16 atoms, by the force theorem, a k-mesh 1.5 times as fine, with the couplings faded out by 36 Å, changed the mean-field temperature by a median 1%. It changed those stiffnesses and magnon speeds that we would give as values by a median 3%, and one in ten by over 14%, and it reversed the order's stability against small turns in 9 of the metals."]}, "run_times": {"this_property": ["r²SCAN single point (8 atoms, 243 k-points, spin-polarised, light settings): 8 s on 4 vCPUs (Intel Xeon).", "r²SCAN single point with exchange couplings (8 atoms, 784 k-points, spin-polarised): 6.4 min on 8 vCPUs (Intel Xeon).", "UppASD, classical Heisenberg Monte Carlo temperature scan with the model's ground state and spin waves (2 spins and 990 couplings per cell, supercells of some thousands of spins): 6.6 min on 2 vCPUs (AMD EPYC).", "Together these used 65 vCPU-minutes."]}}